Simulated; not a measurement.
{"step": "O2* → 2 O*", "face": "Mo₃Si(110)", "about": "Part of a network of reactions for the thermal atomic layer deposition of Mo3Si on itself. The slab was cut from the crystal at rev-vdW-DF2's lattice (a = 4.891 Å), and is 6.7 Å thick, with its lowest 44% of atoms held and Si outermost. In rev-vdW-DF2 it had the lowest surface energy of 15 endings of 5 low-index faces that aren't polar, each in its smallest cell, at chemical potentials midway between those of the film's equilibria with its two neighbouring solids. In rev-vdW-DF2's tests of this slab with Cl, CO and an adatom, a finer k-mesh than the energies' moved an energy of adsorption by up to 0.008 eV (0.5%), a wider cell (where the site was the same) by 0.005 eV (0.3%), and more held layers by 0.05 eV (3.1%), where the percentages are of those energies' mean size.", "method": "Plane-wave PAW DFT in our DFT code. rev-vdW-DF2 made the structures and vibrations, from starts that learned potentials proposed, and r²SCAN+rVV10, optB88-vdW and RPBE are single points on those structures. optB88-vdW is close kin to rev-vdW-DF2, so their agreement shows little, and RPBE has no dispersion, so it binds large fragments too weakly. A star marks what is adsorbed. Each fragment is alone in its cell on a clean face, where a film that grows is crowded and rough. Energies are electronic, with no zero-point energy unless they say so. The slab is Mo48Si24, with its lowest 32 atoms held, in a cell of 1.35 nm² by 22.5 Å, with a dipole correction. Its k-mesh is 2×2 shifted for structures and 3×3 shifted for energies, which are extrapolated from a Gaussian smearing of 0.2 eV. Each energy had a search for lower electronic states. rev-vdW-DF2's also tested for a magnet, and the other methods have spin only where it found one. Wavenumbers are with the slab held still, so by the reduced mass the stretch of a bond to one of its atoms is too low, by up to about half where that atom is much the lighter. Reactants and products are each at their lowest found, and apart, from runs that aren't among those timed here. For a metal complex that any cycle doses, a whole silane, H2, O2, O3 and N2O, that is only among the forms in which it lands from the gas. Free molecules and solids were relaxed in rev-vdW-DF2 too, in cells and meshes of their own, and each method has one cutoff for them and the slab. Atoms count as bonded within 1.22 times the sum of their covalent radii plus 0.1 Å, and hollows of different stacking aren't told apart.", "search": "The learned potential PET-MAD began 36 scans and 80 guesses with the bonds half made, and refined the lowest, which it also tried at 24 other places. Another learned potential climbed from 32 copies of the lowest tops. DFT tried 1 of the lowest paths, and a lower one may exist. Moves between sites and conformers are taken to be faster than the step. One calculator jumped between all these structures, which is the likely cause of any warning on its trajectory's energy.", "known_errors": ["Against 15 barriers of small molecules on Ru, Rh, Ir and NiAl, derived from measurements (three are those of functionals that match molecular beams, one of them RPBE), the mean absolute error was 0.41 eV (46% of the mean size) in rev-vdW-DF2, 0.50 (55%) in r²SCAN+rVV10, 0.35 (39%) in optB88-vdW and 0.16 (18%) in RPBE. On average rev-vdW-DF2 put the 7 from the gas 0.56 eV (77%) too low, the 5 splittings on the surface 0.29 eV (31%) too low and the 3 recombinations 0.28 eV (22%) too high. In rev-vdW-DF2, 29 differences between them of over 0.2 eV (0.87 on average) were 58% off, and 86% had the right sign. So rev-vdW-DF2 missed our pass mark (0.2 eV and 25%, with differences under 50% off and 85% right in sign). RPBE met it. Trends between faces are barely tested. No measured case had a halogen, a precursor or a large ligand, or was on Mo or a silicide.", "A random 162 steps were searched again on PET-MAD alone, about three times as hard and from another seed. In rev-vdW-DF2 its top was over 0.1 eV lower (about 14% of a typical barrier) in 24, and that much higher in 11. Only 10 of the lower ones were converged saddles that lead to the products, and those were at most 0.5 eV lower.", "As a test of the program alone, VASP made r²SCAN+rVV10 single points on the same structures for 1099 steps of smaller fragments without spin. Its barriers differed from our DFT code's by a mean 0.004 eV (0.6% of their mean size), and by at most 0.03."], "outcome": "The top is a saddle that was converged on DFT's forces, with a negative curvature along its mode. DFT relaxations from its two sides gave the structures before and after it. Those could stop at 0.05 eV/Å, so either may be a shelf and no true minimum.", "top_above_the_reactants_eV": {"rev-vdW-DF2": 0.02, "r²SCAN+rVV10": 0.06, "optB88-vdW": 0.01, "RPBE": 0.03, "range": "0.05 eV, of values near zero (0.05 eV without RPBE)"}, "top_above_the_free_molecule_eV": {"rev-vdW-DF2": -2.48, "r²SCAN+rVV10": -2.28, "optB88-vdW": -2.58, "RPBE": -1.8, "range": "0.78 eV, 34% of their mean size (0.30 eV without RPBE)", "signs": "agree"}, "reaction_energy_eV": {"rev-vdW-DF2": -3.67, "r²SCAN+rVV10": -3.83, "optB88-vdW": -3.71, "RPBE": -3.4, "range": "0.43 eV, 12% of their mean size (0.16 eV without RPBE)", "signs": "agree"}, "rates": {"about": "By transition-state theory, at kT/h over the highest in free energy of the top and the two sides, with no tunnelling, diffusion or count of equivalent paths. Where two fragments meet, a constant is per site, and is to be multiplied by both coverages. The adsorbate's atoms vibrate harmonically on a rigid slab, with imaginary modes and those under 50 cm⁻¹ raised to that, which understates the entropy of what is loosely bound.", "°C": [200, 300, 400], "forward": {"rev-vdW-DF2_zero_point_change_to_the_top_eV": -0.03, "rev-vdW-DF2_prefactor_over_the_top_at_300_°C_per_s": "1.0e+13", "log10_rate_constant_per_s": {"rev-vdW-DF2": [13.0, 13.1, 13.1], "r²SCAN+rVV10": [12.6, 12.8, 12.8], "optB88-vdW": [13.0, 13.1, 13.1], "RPBE": [13.0, 13.0, 13.1], "range": [0.4, 0.3, 0.3], "range_without_RPBE": [0.4, 0.3, 0.3]}}, "backward": {"rev-vdW-DF2_zero_point_change_to_the_top_eV": -0.05, "rev-vdW-DF2_prefactor_over_the_top_at_300_°C_per_s": "2.9e+13", "log10_rate_constant_per_s": {"rev-vdW-DF2": [-25.5, -18.6, -13.8], "r²SCAN+rVV10": [-27.5, -20.3, -15.2], "optB88-vdW": [-26.0, -19.0, -14.1], "RPBE": [-22.7, -16.3, -11.8], "range": [4.8, 4.0, 3.4], "range_without_RPBE": [2.0, 1.7, 1.4]}}, "from_the_gas": {"about": "Of an ideal gas that is trapped at every collision, and then either leaves or takes this step, on 15 sites a nm².", "collisions_per_site_and_s_at_10_Pa": [14000.0, 13000.0, 12000.0], "log10_chance_per_collision": {"rev-vdW-DF2": [0.0, 0.0, 0.0], "r²SCAN+rVV10": [0.0, 0.0, 0.0], "optB88-vdW": [0.0, 0.0, 0.0], "RPBE": [0.0, 0.0, 0.0], "range": [0.0, 0.0, 0.0], "range_without_RPBE": [0.0, 0.0, 0.0]}}}, "in_rev-vdW-DF2": {"apart": {"O2*": "O to 1 Mo; O to 1 Si", "O*": "O to 2 Mo and 1 Si"}, "along_the_path": {"before": {"eV_against_the_top_on_the_structures_mesh": -0.02, "parting_O1–O2_Å": 1.49, "bonded": "O to 1 Mo; O to 1 Si"}, "top": {"eV_against_the_top_on_the_structures_mesh": 0.0, "parting_O1–O2_Å": 1.61, "bonded": "O to 1 Mo; O to 1 Si"}, "after": {"eV_against_the_top_on_the_structures_mesh": -3.88, "parting_O1–O2_Å": 2.72, "bonded": "O to 1 Mo and 1 Si; O to 2 Mo and 1 Si"}}, "at_the_top": {"bonds_to_the_slab_Å": {"O1–Mo(s)": [1.89], "O2–Si(s)": [1.69]}, "own_bonds_Å": {"O1–O2": 1.61}, "bader_charge_e": -1.42, "bader_charges_e": {"O1": -0.53, "O2": -0.89}, "work_function_eV": {"clean": 4.7, "with_it": 5.16}, "d_band_centre_of_the_bonded_atoms_when_clean_eV": -0.28, "largest_move_of_a_slab_atom_Å": 0.22, "wavenumbers_cm-1": "444i 89 196 199 532 609", "structure_Å": "O1 0.00 0.00 1.36; O2 1.30 -0.92 1.63; Mo(s) -0.57 -0.10 -0.45; Si(s) 1.91 -1.10 0.07"}}, "doubts": ["Some of these results are doubtful; see the notes after them."], "notes_on_the_results": {"doubts": ["The minimum just after the top lies 0.20 eV below the products apart, so the way back from there is that much higher.", "On PET-MAD the molecule broke as it landed in 38 of 40 tries, so it probably also has a faster way to split than this one."]}, "run_times": ["a search for a fragment's poses with the learned potential PET-MAD (74 atoms): 225 s on 16 vCPUs (AMD EPYC).", "a search for a step's saddles with the learned potential PET-MAD (74 atoms): 1,521 s on 16 vCPUs (AMD EPYC).", "rev-vdW-DF2 search for a saddle and its ends in our DFT code, with the learned potential PET-MAD choosing the steps, 2 runs (74 atoms): 518 to 972 s each on 16 vCPUs (AMD EPYC).", "rev-vdW-DF2 relaxation of a slab in our DFT code (72 atoms): 31 s on 16 vCPUs (AMD EPYC).", "rev-vdW-DF2 single point on a slab in our DFT code, with a search for lower electronic states, 3 runs (72 to 74 atoms): 19 to 414 s each on 16 vCPUs (AMD EPYC).", "r²SCAN+rVV10 single point on a slab in our DFT code, with a search for lower electronic states, 2 runs (72 to 74 atoms): 95 to 170 s each on 16 vCPUs (AMD EPYC).", "optB88-vdW single point on a slab in our DFT code, with a search for lower electronic states, 2 runs (72 to 74 atoms): 30 to 94 s each on 16 vCPUs (AMD EPYC).", "RPBE single point on a slab in our DFT code, with a search for lower electronic states, 2 runs (72 to 74 atoms): 39 to 45 s each on 16 vCPUs (AMD EPYC).", "searches for saddles and their ends with a learned potential, and not DFT (74 atoms): 32 s on one shared H100.", "rev-vdW-DF2 force constants of an adsorbate by finite differences in our DFT code (74 atoms): 222 s on 16 vCPUs (AMD EPYC)."]}